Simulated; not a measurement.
{"formula": "Cr2N", "space_group": "P2_1/c", "property": "altermagnetism and spin splitting", "method": {"name": "r²SCAN", "program": "dft", "known_error": "Its classing of a given order agreed with a second analysis for all 137 antiferromagnets in our tests, so it is as sure as the calculated order and structure."}, "notes": ["In the calculated order, spins are opposed in all of the Cr–Cr pairs at 2.75 Å and in none at 2.80 Å. The real crystal's pattern can be another.", "The remaining notes are on the crystal's structure and ground state.", "r²SCAN can give a metal moments that are too large, or that the real one lacks, and can choose the wrong order.", "r²SCAN puts the magnetic metals Cr, Fe and Co too low in energy beside many of their compounds, so this crystal's energy above the hull may be too high."], "caution": "Some of these results are doubtful; see the notes after them.", "values": {"is_altermagnet": false, "largest_spin_moment_within_a_sphere_μB": 2.11, "best_other_order_less_best_altermagnet_meV_per_magnetic_atom": null}, "structure": {"cell": {"a": 2.827, "b": 4.533, "c": 5.602, "beta": 118.8}, "sites": [["Cr", "4e", 0.3434, 0.2419, 0.3324], ["N", "2a", 0, 0, 0]], "relaxed_in": "r²SCAN", "starting_structure": "a calculated one from the Alexandria database"}, "ground_state": {"method": "r²SCAN", "program": "dft", "energy_above_hull_meV_per_atom": 144, "magnetic_order": "antiferromagnetic"}, "notes_on_the_results": {"notes": ["It isn't an altermagnet, since a translation takes one spin's atoms to the other's, which makes the two spins' bands the same at every k-point. Of the orders that were searched, the best altermagnet lies within 4 meV per Cr of it, which is too close to rank. That compares the best order of each sort on the structure and k-points of the search's rougher runs, and so leaves out what each gains by relaxing.", "The remaining notes are on the crystal's structure and ground state.", "The crystal's relaxation began in space group P4_2/mnm with 6 atoms in the primitive cell, and didn't keep that symmetry.", "Another structure of this formula, one built by analogy with a form of Mn₂N, in space group Pbcn, lies 17 meV per atom below the crystal.", "Another structure of this formula, a measured one (COD 4311894) in space group P-31m, lies 6 meV per atom below the crystal.", "The ground state's bands, in r²SCAN, touch or overlap only slightly, and that functional can close a real gap."]}}